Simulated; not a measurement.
{"formula": "NbSe2", "space_group": "R3m", "property": "pair of antisites", "of": {"defect": "Nb and Se on each other's sites", "charge": 0}, "method": {"name": "r²SCAN+rVV10 supercell, relaxed in a fixed cell", "program": "dft", "known_error": "It wasn't checked against measurement; in seven tests a larger cell changed it by up to 0.34 eV, and may change it by more where the two atoms aren't neighbours or leave their sites."}, "notes": ["Those differ slightly, which adds to the error of any difference between the runs, and can by itself fail a check.", "An element's sites are numbered in the order in which the structure lists them.", "The remaining notes are on the crystal's structure and ground state.", "r²SCAN+rVV10 can give a metal moments that are too large, or that the real one lacks, and can choose the wrong order."], "caution": "The crystal's structure or ground state is in some doubt; see the notes after the results.", "structure": {"cell": {"a": 3.473, "c": 19.38}, "sites": [["Nb", "3a", 0, 0, 0], ["Se", "3a", 0, 0, 0.2474], ["Se", "3a", 0, 0, 0.4196]], "relaxed_in": "r²SCAN+rVV10", "starting_structure": "a measured one from the Crystallography Open Database"}, "values": {"energy_to_exchange_two_nearby_atoms_eV": null}, "ground_state": {"method": "r²SCAN+rVV10", "program": "dft", "energy_above_hull_meV_per_atom": 0, "magnetic_order": "ferromagnetic", "kind_of_order_is_decided_in_this_method": false}, "notes_on_the_results": {"notes": ["Its energy isn't settled. It changes the moments of atoms over 5.2 Å away by up to 0.3 μB, so the supercell has left the crystal's magnetic state. In a supercell of 48 atoms that repeats every 10.3 Å, the calculation gave 5.59 eV for the exchange of Nb–Se2 (4.34 Å). The cell's net moment changed by −8.54 μB. A lone swap's energy in this crystal may be very different, so nothing here counts as a value. A learned potential (PET-OMat) gave DFT its first guess.", "The remaining notes are on the crystal's structure and ground state.", "The magnetic order is undecided, since the lowest states are too close to rank with confidence.", "The gap depends on the order: in r²SCAN+rVV10 and on the same k-points, another state, with opposed spins and no net moment, has a gap of 0.26 eV."]}, "run_times": {"this_property": ["The learned potential PET-OMat, relaxations of a supercell with an antisite pair, 2 runs (48 atoms): 43 s (2 defect positions) and 60 s (3 defect positions) on 16 vCPUs (AMD EPYC).", "r²SCAN+rVV10 relaxation in a fixed cell, 8 runs (48 atoms, 3×3×3 k-mesh, spin-polarised): from 3.5 min (5 steps) to 19 min (12 steps) on 16 vCPUs (AMD EPYC), summing to 77 min.", "r²SCAN+rVV10 single point, 10 runs (spin-polarised): from 36 s (3 atoms, 2,800 k-points) to 4.0 min (48 atoms, 3×3×3 k-mesh) on 16 vCPUs (AMD EPYC), summing to 26 min.", "r²SCAN+rVV10 single point (3 atoms, 432 k-points, spin-polarised): 5 s on 4 vCPUs (AMD EPYC).", "r²SCAN+rVV10 single point (48 atoms, 175 k-points, spin-polarised): 6.2 min on 32 vCPUs (AMD EPYC).", "r²SCAN+rVV10 relaxation in a fixed cell, with its SCF unconverged (48 atoms, 3×3×3 k-mesh, spin-polarised, 4 steps): 57 min on 16 vCPUs (AMD EPYC).", "r²SCAN+rVV10 relaxation in a fixed cell (48 atoms, 3×3×3 k-mesh, spin-polarised, 11 steps): 87 min on 32 vCPUs (AMD EPYC).", "r²SCAN+rVV10 relaxation in a fixed cell (48 atoms, 3×3×3 k-mesh, spin-polarised, 9 steps): 33 min on 16 vCPUs (AMD EPYC).", "r²SCAN+rVV10 single point, with its SCF unconverged (48 atoms, 3×3×3 k-mesh, spin-polarised): 26 min on 16 vCPUs (AMD EPYC).", "r²SCAN+rVV10 single point (48 atoms, 3×3×3 k-mesh, spin-polarised): 21 min on 32 vCPUs (AMD EPYC).", "r²SCAN+rVV10 single point (48 atoms, 3×3×3 k-mesh, spin-polarised): 11 min on 16 vCPUs (AMD EPYC).", "Together these used 123 vCPU-hours.", "Its runs, timed or not, include those on the perfect crystal."]}}